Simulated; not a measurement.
{"formula": "Ag2Hg2Te3O12", "space_group": "P2_1/c", "property": "Bader charges", "method": {"name": "r²SCAN, with Bader's analysis of the density", "program": "our DFT code", "known_error": "In our tests on over 100 crystals, our DFT code's and VASP's mean charges of an element differed by 0.01 e in the median, and by about 0.3 e at most, in perchlorates, where our DFT code's match a calculation with all the electrons."}, "notes": ["Sites are numbered by element in the order of the structure's list, and are given only where an element's atoms differ by 0.05 e or more.", "A Bader charge is not an oxidation state: in a salt it's usually smaller, and in an alloy it also counts how the atoms share the space.", "Our own script averages the atoms' charges, and gives any maximum of the density on a bond between two like atoms of a non-metal or metalloid to those atoms.", "The values leave out spin–orbit coupling.", "The remaining notes are on the crystal's structure and ground state.", "r²SCAN puts Cu's and Ag's filled d levels too high, so such a compound's gap is typically 0.8 to 1.5 eV too narrow, and can close."], "caution": "The crystal's structure or ground state is in some doubt; see the notes after the results.", "structure": {"cell": {"a": 6.496, "b": 6.185, "c": 14.323, "beta": 113.15}, "sites": [["Ag", "4e", 0.1017, 0.1365, 0.2923], ["Hg", "4e", 0.2965, 0.5438, 0.1008], ["Te", "2a", 0, 0, 0], ["Te", "4e", 0.4081, 0.5951, 0.3933], ["O", "4e", -0.0025, 0.218, 0.4433], ["O", "4e", 0.1183, 0.6311, 0.4065], ["O", "4e", 0.2623, 0.0324, 0.7674], ["O", "4e", 0.2924, 0.061, 0.108], ["O", "4e", 0.3983, 0.614, 0.8513], ["O", "4e", 0.449, 0.1865, 0.9626]], "relaxed_in": "r²SCAN", "starting_structure": "a measured one from the Crystallography Open Database"}, "values": {"mean_charges_e": {"Ag": 0.74, "Hg": 1.14, "Te": 3.39, "O": -1.16}, "charges_of_unlike_sites_e": {"O1": -1.08, "O2": -1.22, "O3": -1.15, "O4": -1.22, "O5": -1.09, "O6": -1.2}, "mean_basin_volumes_Å3": {"Ag": 19.2, "Hg": 20.7, "Te": 8.7, "O": 13.2}}, "ground_state": {"method": "r²SCAN", "program": "our DFT code", "energy_above_hull_meV_per_atom": 0, "magnetic_order": "none"}, "notes_on_the_results": {"notes": ["The remaining notes are on the crystal's structure and ground state.", "The ground state's band edges weren't searched for again with spin–orbit coupling, so its gap with that may be too wide."]}, "run_times": {"this_property": ["Our DFT code, r²SCAN single point with Bader charges (38 atoms, 72 k-points): 32 s on 16 vCPUs (AMD EPYC)."]}}